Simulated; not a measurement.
{"formula": "NiPd3Ga2", "space_group": "Ibam", "property": "plasma frequency and Fermi velocity", "method": {"name": "r²SCAN", "program": "The DFT code and BoltzTraP2 26.3.1", "known_error": "In our tests on 28 metals, its plasma frequencies missed the measured ones by 13% in the median and were mostly too high, most of all in the magnets Fe and FeSn, at 1.7 and 2.6 times the measured."}, "notes": ["BoltzTraP2 interpolated the bands from 484 irreducible k-points. The sums over the Fermi surface are at 300 K, without spin–orbit coupling. The plasma frequency is Drude's, unscreened. All electrons are taken to have one mean free path λ, which isn't calculated. Correlations that make electrons heavier are left out."], "structure": {"cell": {"a": 5.127, "b": 12.992, "c": 5.162}, "sites": [["Ni", "4a", 0, 0, 0.25], ["Pd", "4b", 0.5, 0, 0.25], ["Pd", "8j", 0.2374, 0.3199, 0], ["Ga", "8j", 0.2271, 0.1298, 0]], "relaxed_in": "r²SCAN", "starting_structure": "a calculated one from the Alexandria database"}, "values": {"plasma_frequency_eV": 5.39, "rms_fermi_velocity_1e5_m_per_s": 5.99, "resistivity_times_mean_free_path_1e-16_ohm_m2": 10.6, "lowest_plasma_frequency_eV": 5.27, "highest_plasma_frequency_eV": 5.5, "resistivity_times_mean_free_path_along_best_axis_1e-16_ohm_m2": 10.4, "resistivity_times_mean_free_path_along_worst_axis_1e-16_ohm_m2": 10.8}, "ground_state": {"method": "r²SCAN", "program": "dft", "energy_above_hull_meV_per_atom": 90, "magnetic_order": "none"}, "notes_on_the_results": {"notes": ["The plasma frequency is 5.50 eV along c, 5.39 along a and 5.27 along b, with a root mean square of 5.39. On their own k-mesh, these sums have 0.44 states per eV and atom at the Fermi level.", "The resistivity times λ is 10.4 × 10⁻¹⁶ Ω m² along c, 10.5 along a and 10.8 along b, with a harmonic mean of 10.6."]}, "run_times": {"this_property": ["r²SCAN single point with band energies, 5 runs (12 atoms, 243 k-points): from 10 s (bands at 484 k-points) to 39 s (bands at 320 k-points) on 16 vCPUs, summing to 2.0 min.", "BoltzTraP2, band interpolation and Boltzmann transport, 3 runs (12 atoms, 6 bands): from 4 s (93 irreducible k-points) to 6 s (484 irreducible k-points) on 4 vCPUs (AMD EPYC), summing to 15 s.", "Together these used 33 vCPU-minutes."]}}